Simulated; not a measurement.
{"defect": "a dangling bond on Si, backed by three O", "passivant": "F", "place": "2.6 Å into the amorphous SiO₂ from interface 1, Si(001) under SiO₂", "stack": "SiO₂ on Si(001) (model 2)", "series": ["one dangling bond's passivants (at H141, a dangling bond on Si, backed by three O) in a stack of SiO₂ on Si(001) (model 2), by the passivant", "F on the dangling bonds in a stack of SiO₂ on Si(001) (model 2)"], "model": "The clean cell has 257 atoms and is 12.2 × 12.2 Å in the plane. It repeats 18 Å of Si and 12 Å of amorphous SiO₂, with no vacuum. In the plane the Si has r²SCAN's lattice constant (a = 5.444 Å). The film is one small, fully bonded network of about 2.2 g/cm³, which stands in for the glass. The channel's atoms with one, two and three bonds to O number 5, 4 and 3 at interface 1, and 3, 4 and 5 at interface 2. The cell is one of 48 networks that were annealed by switching bonds under a model of springs, with six H atoms on chosen sorts of site. The learned potential PET-MAD relaxed the lowest, and r²SCAN chose among eight for a low energy, a clean gap, a small field in the channel and a usual density. The cell was aged until 47 anneals and pushes with PET-MAD proposed nothing that r²SCAN put 0.01 eV lower. r²SCAN then relaxed its atoms and its period. A real interface has many local structures, and this is only one.", "method": "Plane-wave PAW DFT in our DFT code, with waves that fade out about a cutoff of 510 eV and end at 561, the one k-point (¼, ¼, ¼) and 0.01 eV of Gaussian smearing. The meta-GGA r²SCAN and the screened hybrid HSE06 each relaxed all the atoms, at a fixed lattice. The learned potential PET-MAD, which knows no charge, relaxed 12 starts of the bare defect and 40 with the passivant, and proposed their forms. Rough neutral single points, and then the relaxed states' orbitals, suggested which charges could be stable with the Fermi level between about -1.6 and 2.7 eV on HSE06's scale below. No charge past ±4 was tried, nor past ±2 in a cell that differs from the clean one only by an O atom or an added H. r²SCAN relaxed the likeliest forms, and any that were built by rule, with the charge +1, 0 or −1 when bare and 0 with the passivant. In each charge that the passivated one held, it also relaxed any new form among the lowest two that another learned potential found from those forms and 32 or more distortions. For the passivated defect that search had two rounds, whose starts and forms are counted together, repeats included. The second had more and other distortions, and handed up to twice as many forms to r²SCAN. HSE06 relaxed the lowest of them, and further starts. Each charge's lowest state was then solved again with a free spin and a search for lower electronic states. A charge counts only if it stays at the defect, and its periodic images are removed by this study's own solution of Komsa and Pasquarello's model for layered dielectrics. The single points are only of the charges that HSE06 holds. So small a cell can't show a shallow level. A layer's band edges are calculated apart, in the same functional on a k-mesh, and lined up by the potential at its inner atoms. They are the bulk material's, and lack a thin layer's confinement, though a monolayer's are those of the lone sheet. A crystal's have r²SCAN's shift from spin–orbit coupling, which nothing else has, and a glass's lie in the tails of its bands. No energy has vibrations or temperature.", "known_errors": "Against 10 measured activation energies of H₂'s reaction with dangling bonds and of the H's loss, with zero-point terms, HSE06 was 0.35 eV off on average (16% of their size). That missed our marks, but beat predicting no change between like cases. The others' mean misses were: HISS 0.36 eV (17%), r²SCAN 0.39 eV (18%). At the Si and Ge of a channel, its barriers counted from H₂ in the gas were on average 0.33 eV too low (21%), and its energies to free an H atom 0.48 eV too high (18%). Some of the measured barriers count from H₂ dissolved in the oxide, which could move that first error by 0.1 eV (6%) either way. Those are all in Si, SiGe, SiC or SiO₂, and no other material's, passivant's or step's energy was checked. r²SCAN's anharmonic X–H stretches were on average 2.6% from 12 measured ones, some of them on free surfaces. That failed our check, as it did no better between like cases than predicting no change. Against 10 measured levels of dangling bonds at Si and SiC under SiO₂, HSE06 was 0.58 eV off on average (28% of the gap). That failed our check, as it did no better between like cases than predicting no change. On Si its +1/0 levels were on average 0.31 eV too low (28%), and its 0/−1 levels 0.13 eV too high (12%). On SiC those of a C adatom over a second-layer C, which may not be the measured centre, were 2.01 eV too high (62%). Against 46 measured levels of main-group defects in bulk crystals, placed in the middle of such stacks' channels, HSE06 gave a value for 43, and was 0.13 eV off on average (7% of the gap). That missed our marks, but beat predicting no change between like cases. Against 24 measured levels of transition metals placed likewise, HSE06 was 0.18 eV off on average (13% of the gap). That passed our check. Against 9 measured levels in insulators, which are less surely assigned, HSE06 gave a value for 7, and was 0.54 eV off on average (8% of the insulator's calculated gap), mostly too low. That missed our marks, but beat predicting no change between like cases. Against 36 measured valence offsets at insulators, HSE06 was 0.73 eV off on average (36% of their size), mostly too low. That missed our marks, but beat predicting no change between like cases. HSE06's isotropic hyperfine couplings were a median of 22% from 9 measured ones. That missed our marks, but beat predicting no change between like cases. This stack's HSE06 barrier for holes from Si into amorphous SiO₂, as a mean over its interfaces, is 0.73 eV (16%) under the median of 4 laboratories' measurements. This stack's HSE06 barrier for electrons from the valence edge of Si into amorphous SiO₂, as a mean over its interfaces, is 0.51 eV (12%) under the median of 2 laboratories' measurements. A 4×4 k-mesh moved r²SCAN's formation energies of seven defects by up to 0.03 eV (about 1%) in a stack on Si that is 12 Å wide, and a Si vacancy's by 0.18 eV (about 5%) in one of 11 Å. The search for forms had one round unless the method says two, and it can miss a lower one, above all in a glass. After one round, a harder search put some charge over 0.1 eV lower in r²SCAN in 18 of 70 random defects, by 0.55 eV on average (19% of those formation energies) and up to 1.3. After two, a third round did so in 8 of 50 others, by 0.47 eV on average (23% of those formation energies) and up to 1.0. A state with fewer than two unpaired electrons had our DFT code's light search for lower electronic states, and its standard one lowered none of 180 such states. In 139 defects, VASP's r²SCAN levels on the same structures differed by 0.02 eV on average (0.8% of the first layer's HSE06 gap). In 73 cases drawn at random, a wider search from another seed found a passivated form over 0.1 eV lower in r²SCAN for 21, by up to 3.44 eV (74% of its binding energy). In 69 cases, VASP's r²SCAN binding energy on the same structures differed by 0.03 eV on average (0.5%).", "notes": ["The stack was built round an H atom at this site, so a larger passivant may have less room than one that was there as the insulator grew.", "In each charge the search preferred forms in which the passivant stays as a cap on that atom. One with other bonds can be lower.", "The lone interstitial: In HSE06's charge −1 it brings the new bond Si164–F258.", "Bare: The defect may have further levels in its own layer's wider gap, since a charge whose orbital lies in the bands of Si can't be kept on it here.", "Bare: In charge +1 it lies 1.5 Å into the amorphous SiO₂ from interface 1, Si(001) under SiO₂.", "Bare: At a level outside the gap of Si, one of the two charges would in time give its carrier to those bands. It stays at the defect here, since this thin cell's gap is wider or its own atoms hold it.", "With the passivant: No other charge was run, as no form had an orbital at the defect that could take one in that range. This cell can't show a shallow level.", "With the passivant: The defect may have further levels in its own layer's wider gap, since a charge whose orbital lies in the bands of Si can't be kept on it here."], "conventions": "Edges, levels and orbitals count from each functional's own valence edge of Si, where that layer comes nearest to the bare defect, though a lone interstitial inside that layer counts from the edge at its own place. A built-in field makes that edge vary with depth, which moves any energy that changes the charge. A binding energy is what it takes to remove the passivant, and a reaction energy is negative where passivation gives energy off. An energy at an edge or at mid-gap has the Fermi level there in Si, and each defect in its lowest held charge. Atoms keep their numbers in the clean stack, added ones follow those, and z runs across the layers. Each near atom is at its periodic image nearest the defect, so a bond may cross the cell's edge. An IAO charge is an atom's charge in our DFT code's intrinsic atomic orbitals.", "band_edges_eV": {"HSE06": {"Si": {"valence": 0.0, "conduction": 1.13}, "amorphous SiO₂": {"valence": -3.77, "conduction": 3.71}}, "HISS": {"Si": {"valence": 0.0, "conduction": 1.41}, "amorphous SiO₂": {"valence": -4.26, "conduction": 4.29}}, "TASK": {"Si": {"valence": 0.0, "conduction": 1.0}, "amorphous SiO₂": {"valence": -3.51, "conduction": 4.99}}, "r²SCAN": {"Si": {"valence": 0.0, "conduction": 0.76}, "amorphous SiO₂": {"valence": -3.17, "conduction": 3.2}}, "G₀W₀ from HSE06, in the bulk crystal, on HSE06's scale, with no like correction to the defect's levels": {"known_error": "G₀W₀'s edges aren't shown to be better than the hybrids'. It has no vertex terms or vibrations, its gap of Si is 1.41 eV, or 26% over the 1.12 measured at room temperature, and a start from r²SCAN made seven crystals' gaps 6 to 15% narrower.", "Si": {"valence": -0.55, "conduction": 0.86}}}, "binding_energy_eV": {"against a free F atom": {"with both in charge 0": {"HSE06": 6.97, "HISS": 7.13, "r²SCAN": 7.11}, "at the valence edge": {"HSE06": 6.96, "HISS": 7.07, "r²SCAN": 7.11}, "at mid-gap": {"HSE06": 6.97, "HISS": 7.13, "r²SCAN": 7.11}, "at the conduction edge": {"HSE06": 6.97, "HISS": 7.13, "r²SCAN": 7.11}}, "against interstitial F, as found at one place 5.4 Å into the amorphous SiO₂": {"at the valence edge, where HSE06 gives that the charge −1": {"HSE06": 4.46, "r²SCAN": 4.04}, "at mid-gap, where HSE06 gives that the charge −1": {"HSE06": 3.91, "r²SCAN": 3.67}, "at the conduction edge, where HSE06 gives that the charge −1": {"HSE06": 3.35, "r²SCAN": 3.29}}}, "reaction_energy_at_mid-gap_eV": {"exchanging atoms with F₂ molecules": {"HSE06": -6.19, "HISS": -6.48, "r²SCAN": -6.26}, "from HF, giving off 1/2 H₂": {"HSE06": -3.29, "HISS": -3.44, "r²SCAN": -3.44}}, "effect on the gap of Si": {"bare, it has a deep level in the gap; with the passivant, it is neutral across the gap": ["HSE06", "HISS"], "bare, it is neutral across the gap; with the passivant, it is neutral across the gap": ["r²SCAN"]}, "lowest_held_charges_as_the_Fermi_level_rises_through_that_gap": {"bare": {"HSE06": ["+1", "0"], "HISS": ["+1", "0"], "TASK": ["0"], "r²SCAN": ["0"]}, "passivated": {"HSE06": ["0"], "HISS": ["0"], "r²SCAN": ["0"]}}, "charge_transition_levels_eV": {"bare": {"+1/0": {"HSE06": 0.01, "HISS": 0.06, "TASK": -0.53, "r²SCAN": -0.35}, "0/−1": {"HSE06": 1.5, "HISS": 1.85, "TASK": 1.54, "r²SCAN": 1.25}}, "passivated": "No deep level was found."}, "agreement_of_the_functionals": {"spread_of_the_binding_energy_at_mid-gap": "0.16 eV, or 2% of HSE06's binding energy", "all_give_the_reaction_with_the_elements_one_sign": true, "all_give_one_effect_on_the_gap": false}, "bare_at_mid-gap_in_HSE06": [{"charge": "0", "net_spin_moment_mu_B": 1, "atoms": [{"atom": "Si140", "bonds_angstrom": {"O244": 1.615, "O224": 1.62, "O200": 1.626}, "bond_angles_degrees": [106.1, 107.3, 110.7], "iao_charge": 1.39, "iao_charge_in_the_clean_stack": 1.57}], "largest_move_of_a_host_atom_angstrom": {"within 5 Å": 0.02, "beyond": 0.02}, "hirshfeld_spins": {"Si140": 0.69}, "hyperfine_couplings_MHz": [{"atom": "Si140", "isotope": "Si-29", "isotropic": -1140.9, "principal_values": [-1258.2, -1082.3, -1082.2]}, {"atom": "O200", "isotope": "O-17", "isotropic": -93.4, "principal_values": [-108.2, -86.6, -85.5]}, {"atom": "O244", "isotope": "O-17", "isotropic": -86.1, "principal_values": [-103.2, -78.1, -77.0]}, {"atom": "O224", "isotope": "O-17", "isotropic": -60.5, "principal_values": [-82.4, -50.0, -49.2]}], "localised_orbitals": [{"eV": -0.99, "spin": "up", "filling": 1.0, "share_on_the_near_atoms": 0.47, "largest_shares": {"Si140": 0.29, "O224": 0.04, "O244": 0.04}}], "included_correction_for_periodic_images_eV": 0.0}], "passivated_in_HSE06": [{"charge": "0", "net_spin_moment_mu_B": 0, "atoms": [{"atom": "F258", "bonds_angstrom": {"Si140": 1.573}, "iao_charge": -0.54}, {"atom": "Si140", "bonds_angstrom": {"F258": 1.573, "O244": 1.595, "O224": 1.599, "O200": 1.606}, "bond_angles_degrees": [107.3, 108.4, 108.6, 109.4, 110.3, 112.8], "iao_charge": 1.9, "iao_charge_in_the_clean_stack": 1.57}], "new_bonds_angstrom": {"Si140–F258": 1.57}, "largest_move_of_a_host_atom_angstrom": {"within 5 Å": 0.08, "beyond": 0.02}, "included_correction_for_periodic_images_eV": 0.0, "near_atoms_angstrom": {"F258": [-0.1, -0.06, 0.78], "Si140": [0.1, 0.06, -0.78], "O200": [1.61, -0.36, -1.11], "O244": [-0.97, -0.88, -1.49], "O224": [-0.13, 1.57, -1.25], "Si161": [0.88, 2.8, -1.5], "O189": [2.29, 2.47, -0.8], "O210": [-1.43, 2.99, 1.03], "Si146": [-2.03, -0.98, -2.72], "Si157": [2.48, -0.94, -2.35], "O204": [-0.73, 1.48, 3.18], "O250": [0.17, -1.99, 3.1], "Si167": [-1.93, 2.22, 2.37], "O192": [-3.05, 1.14, 2.02], "O194": [1.6, 0.12, 3.52], "O245": [-2.32, -1.2, 2.92], "Si130": [1.68, -1.5, 3.32], "O209": [-2.05, 0.43, -3.48], "Si176": [0.78, 1.5, 3.75]}}], "run_times": ["r²SCAN relaxation in our DFT code, 20 runs (256 to 258 atoms): 65 to 473 s each on 16 vCPUs (AMD EPYC, AMD EPYC 9755, Intel Xeon).", "search of the defect's forms with the learned potential PET-MAD, 5 runs (256 to 258 atoms): 250 to 453 s each on 16 vCPUs (AMD EPYC, Intel Xeon).", "r²SCAN single point with a search for lower states in our DFT code, 6 runs (256 to 258 atoms): 110 to 200 s each on 16 vCPUs (AMD EPYC).", "r²SCAN rough single points on the proposed forms in our DFT code, 11 runs (256 to 258 atoms): 24 to 123 s each on 16 vCPUs (AMD EPYC, Intel Xeon).", "HSE06 relaxation in our DFT code (257 atoms): 22 s on one H200.", "HSE06 single point with a search for lower states in our DFT code, 5 runs (256 to 258 atoms): 32 to 44 s each on one H200.", "HSE06 relaxation in our DFT code, 5 runs (256 to 257 atoms): 235 to 1,049 s each on 16 vCPUs (AMD EPYC, Intel Xeon).", "HISS single point with a search for lower states in our DFT code, 4 runs (256 to 257 atoms): 46 to 61 s each on one H200.", "TASK single point with a search for lower states in our DFT code, 4 runs (256 to 257 atoms): 120 to 188 s each on 16 vCPUs (AMD EPYC).", "relaxations with a learned potential, and not DFT, 4 runs (257 to 258 atoms): 6 to 13 s each on one shared H100.", "HSE06 single point with a search for lower states in our DFT code (257 atoms): 565 s on 32 vCPUs (AMD EPYC).", "HISS single point with a search for lower states in our DFT code (257 atoms): 1,091 s on 32 vCPUs (AMD EPYC 9755).", "HSE06 relaxation in our DFT code (258 atoms): 17 s on one H100."]}